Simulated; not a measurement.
{"formula": "C2H10Li2N2O8S2", "space_group": "C2/c", "property": "Seebeck coefficient against doping and temperature", "of": {"carriers": "holes"}, "method": {"name": "Boltzmann equation at a constant relaxation time, on HSE06's bands with spin–orbit coupling, as our own script fitted them to its levels and r²SCAN's", "program": "The DFT code and BoltzTraP2 26.3.1", "known_error": "In our only tests with gaps over 1 eV in r²SCAN, on three oxides and TiCoSb, whose gaps reach 2.2 eV, it fell short of all 14 measured coefficients, typically by a third. Our checks add no k-points between the lines that a note describes, so a value can occasionally be off by several times what they show, above all where many bands cross near an edge, as in a supercell."}, "notes": ["Each mass is that of one parabolic band with as many holes and the same conductivity or Seebeck coefficient.", "The values without an axis are for grains of all orientations side by side. In so low a symmetry the axes are the conductivity's principal ones, which are found anew at each doping and temperature.", "While one sign of carrier conducts, the coefficient depends on how the relaxation time changes with energy, and not on its length. The second set of values has scattering in proportion to the density of states, which in doped crystals missed measurements by more, nearly always falling short, and sometimes had the wrong sign.", "The highest power factor is sought among the dopings of 10¹⁷ to 10²¹ per cm³ that give the coefficient the carriers' own sign, and leave the Fermi level within 0.5 eV of the gap.", "Doping only moves the Fermi level in the static crystal's bands, which is crude at 10²¹ per cm³. Phonon drag and polarons are left out, and whether the crystal can be so doped or so heated isn't calculated.", "The remaining notes are on the crystal's structure and ground state.", "The gap in r²SCAN+rVV10 is typically 20 to 30% too narrow, by our tests."], "caution": "Some of these results are doubtful; see the notes after them.", "structure": {"cell": {"a": 18.25, "b": 4.819, "c": 10.123, "beta": 99.85}, "sites": [["Li", "8f", 0.2469, 0.0544, 0.1494], ["C", "8f", 0.0127, 0.4904, 0.0753], ["O", "8f", 0.0883, 0.0312, 0.7872], ["O", "8f", 0.1592, 0.0262, 0.0133], ["O", "8f", 0.1639, 0.3658, 0.3674], ["O", "8f", 0.2234, 0.0637, 0.8225], ["N", "8f", 0.0948, 0.4855, 0.6068], ["H", "8f", -0.0024, 0.2912, 0.1148], ["H", "8f", 0.0111, 0.3424, 0.8726], ["H", "8f", 0.113, 0.2926, 0.5827], ["H", "8f", 0.1134, 0.4844, 0.2083], ["H", "8f", 0.1198, 0.3655, 0.0561], ["S", "8f", 0.1574, 0.0576, 0.3705]], "relaxed_in": "r²SCAN+rVV10", "starting_structure": "a measured one from the Crystallography Open Database"}, "values": {"net_doping_per_cm3": [1e+18, 1e+19, 1e+20, 1e+21], "seebeck_coefficient_microvolt_per_K": {"300 K": [823, 625, 427, 232], "600 K": [886, 688, 490, 292], "900 K": [912, 714, 516, 317]}, "seebeck_coefficient_with_scattering_by_density_of_states_microvolt_per_K": {"300 K": [792, 593, 396, 204], "600 K": [886, 687, 489, 294], "900 K": [928, 729, 531, 333]}, "seebeck_coefficient_by_axis_microvolt_per_K": {"best conducting": {"300 K": [null, null, null, null], "600 K": [null, null, null, null], "900 K": [null, null, null, null]}, "second": {"300 K": [null, null, null, null], "600 K": [null, null, null, null], "900 K": [null, null, null, null]}, "third": {"300 K": [null, null, null, null], "600 K": [null, null, null, null], "900 K": [null, null, null, null]}}, "conductivity_over_relaxation_time_1e18_per_ohm_m_s": {"300 K": [null, null, null, null], "600 K": [null, null, null, null], "900 K": [null, null, null, null]}, "conductivity_over_relaxation_time_by_axis_1e18_per_ohm_m_s": {"best conducting": {"300 K": [null, null, null, null], "600 K": [null, null, null, null], "900 K": [null, null, null, null]}, "second": {"300 K": [null, null, null, null], "600 K": [null, null, null, null], "900 K": [null, null, null, null]}, "third": {"300 K": [null, null, null, null], "600 K": [null, null, null, null], "900 K": [null, null, null, null]}}, "fermi_level_below_the_valence_band_top_eV": {"300 K": [-0.2, -0.14, -0.08, -0.01], "600 K": [-0.44, -0.32, -0.2, -0.08], "900 K": [-0.7, -0.52, -0.34, -0.16]}, "conductivity_mass_in_electron_masses": {"300 K": [null, null, null, null], "600 K": [null, null, null, null], "900 K": [null, null, null, null]}, "seebeck_mass_in_electron_masses": {"300 K": [13, 13, 13, 13], "600 K": [10, 10, 10, null], "900 K": [8.5, 8.5, 8.5, 8.4]}, "highest_power_factor_over_relaxation_time_1e10_W_per_m_K2_s": {"300 K": null, "600 K": null, "900 K": null}, "doping_at_that_power_factor_per_cm3": {"300 K": null, "600 K": null, "900 K": null}, "seebeck_coefficient_at_that_power_factor_microvolt_per_K": {"300 K": null, "600 K": null, "900 K": null}, "gap_of_these_bands_eV": 7.81}, "ground_state": {"method": "r²SCAN+rVV10", "program": "dft", "energy_above_hull_meV_per_atom": 52, "magnetic_order": "none"}, "notes_on_the_results": {"notes": ["The holes are so heavy that they may hop rather than move in bands, which the calculation assumes.", "The bands are r²SCAN's, corrected by a fit to HSE06's own levels at 36 k-points. Near the edges the fit misses a point that is left out of it by about 1 meV, on average.", "The bands have a gap of 7.81 eV, against a gap of 6.58 eV in r²SCAN with spin–orbit coupling.", "Within 0.3 eV of their top, the valence bands have maxima at the zone-boundary point k = (0.5, 0.5, 0) (one valley), at the zone-boundary point k = (0.5, 0.5, 0) (one valley, 0.03 eV lower), at the zone-boundary point k = (0.5, 0.5, 0) (one valley, 0.05 eV lower), at the zone-boundary point k = (0.5, 0.5, 0) (one valley, 0.08 eV lower) and further off at other points. Here k is in the reciprocal axes of the conventional cell. Valleys with a barrier of under 15 meV between them count as one. Where two bands cross, the interpolation can make the crossing look like a valley.", "The sums count the calculated bands' states within 1.2 eV of the band edges, with BoltzTraP2's limit on the Fermi function's argument (fd._FD_XMAX) set to 60. For the second set, our script finds the mean squared velocity at each energy in bins of 0.005 meV, on up to eight randomly shifted k-meshes.", "BoltzTraP2 interpolated the bands from 1,316 k-points that symmetry leaves distinct, and misses further points near the edges by about 1 meV. The crystal's lattice planes lie up to 10.0 Å apart, so each k-point near a band edge was put on a line of 16 across the zone, at right angles to those planes. As a check, the sums were repeated with lines of half as many, and with a Fourier series that is smoother from one line to the next, each time with other random shifts. That changes the given tables of Seebeck coefficients and conductivities by 5% or less, with a coefficient's size taken as at least 86 μV/K and at most 500. Any that it changes by over 5%, or doesn't give, is null, as is an axis's coefficient wherever its conductivity is. So is any mass or power factor that rests on one, or itself changes by over 10%, or whose best doping isn't settled."]}, "run_times": {"this_property": ["r²SCAN single point, 2 runs (52 atoms): 7 s (25 k-points) and 13 s (96 k-points) on 16 vCPUs (AMD EPYC).", "r²SCAN single point with band energies, 2 runs (52 atoms, 25 k-points): 10 s (bands at 14 k-points) and 18 s (bands at 62 k-points) on 16 vCPUs (AMD EPYC).", "r²SCAN+SOC single point with band energies, 7 runs (52 atoms, 25 k-points): from 14 s (bands at 6 k-points) to 1.7 min (bands at 54 k-points) on 16 vCPUs (Intel Xeon), summing to 6.1 min.", "Gaussian-process model of a hybrid's correction to the bands, 3 runs: 1 to 2 s each on 4 vCPUs (AMD EPYC), summing to 5 s.", "HSE06+SOC single point with band energies, 3 runs (52 atoms, 10 k-points, light settings): from 2.3 min (bands at 9 k-points) to 4.3 min (bands at 12 k-points) on 32 vCPUs (Intel Xeon), summing to 9.2 min.", "r²SCAN+SOC single point with band energies, 15 runs (52 atoms, 25 k-points): from 1.8 min to 5.7 min (both of those: bands at 79 k-points) on 16 vCPUs (Intel Xeon), summing to 58 min.", "BoltzTraP2, band interpolation and Boltzmann transport, 3 runs (52 atoms, 16 bands): from 29 s (668 irreducible k-points) to 37 s (1,316 irreducible k-points) on 4 vCPUs (AMD EPYC), summing to 1.7 min.", "BoltzTraP2, band interpolation and search for valleys (52 atoms, 16 bands, 144 irreducible k-points): 6 s on 4 vCPUs (AMD EPYC).", "Together these used 22 vCPU-hours."]}}